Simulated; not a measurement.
{"formula": "Rb2CuTaS4", "space_group": "Fddd", "property": "lattice thermal conductivity", "of": {"temperature_K": 600}, "method": {"name": "the phonons' Boltzmann equation with three-phonon, four-phonon and isotope scattering, and wave-like tunnelling between branches, on forces from r²SCAN+rVV10", "program": "The DFT code, phono3py 4.13 and FourPhonon 1.3, with our own scripts for the force constants", "known_error": "In our tests near 300 K, some in PBEsol, crystals that were too anharmonic for this method or had imaginary modes came out at 0.3 to 4 times the measured value."}, "notes": ["Wavevectors q are in the reciprocal axes of the conventional cell.", "The values leave out spin–orbit coupling.", "The remaining notes are on the crystal's structure and ground state.", "r²SCAN+rVV10 puts Cu's and Ag's filled d levels too high, so such a compound's gap is typically 0.6 to 1.1 eV too narrow, and can close."], "caution": "Some of these results are doubtful; see the notes after them.", "values": {"conductivity_W_per_m_K": null}, "structure": {"origin_choice": 2, "cell": {"a": 5.555, "b": 13.391, "c": 23.633}, "sites": [["Rb", "16g", 0.125, 0.125, 0.4467], ["Cu", "8a", 0.125, 0.125, 0.125], ["Ta", "8b", 0.125, 0.125, 0.625], ["S", "32h", 0.1182, 0.2771, 0.9296]], "relaxed_in": "r²SCAN+rVV10", "starting_structure": "a measured one from the Crystallography Open Database"}, "ground_state": {"method": "r²SCAN+rVV10", "program": "dft", "energy_above_hull_meV_per_atom": 0, "magnetic_order": "none"}, "notes_on_the_results": {"notes": ["The conductivity isn't settled, since at 600 K the calculated widths of its phonons are on average 10.2% of their frequencies, and we trust this perturbation theory only up to 8%. Without four-phonon scattering, whose calculated rates are unsure once they are so high, the mean width would be 4.7%. The fitted force constants give no imaginary phonon.", "The solution itself came to 0.51 W/(m K), as a mean over directions. That and the figures below may be far off, and count as no values. In our tests, crystals that were too anharmonic mostly came out at 0.4 to 0.9 times their measured conductivities, but CuI at 4 times. The force constants were fitted to the forces in 86 randomly displaced supercells, with Born charges found by perturbation theory with r²SCAN.", "By direction, the solution came to 0.87 W/(m K) along a, 0.37 along b and 0.29 along c.", "The heat capacity is 1.48 MJ/(m³ K). In displacements as large as classical thermal motion's, the cubic forces are 28% of the harmonic ones. The strongest bonds set that figure, which says little of a loosely held atom. Over all the modes, most of which carry little heat, the phonons' widths are on average 10.2% of their frequencies, and would be 4.7% without four-phonon scattering. Four-phonon collisions make 26% of the scattering of those that carry the heat.", "Half of the heat is carried by phonons below 34 cm⁻¹, and nine tenths below 100, in a spectrum that reaches 439 and whose widest gap runs from 267 to 409. Half is carried by free paths of over 4.9 nm, in modes that hold 1.4% of the heat capacity. Half is carried by phonons that are faster than 1.6 km/s, and half by those that live longer than 3.0 ps. These medians follow whichever modes still carry the heat, so more scattering can raise them. Those figures are of the mean over directions. In the worst one, half of the heat is carried by modes that hold 0.17% of the heat capacity, and the carriers' velocities have a median component that way of 1.1 km/s, and their lifetimes a median of 6.1 ps. In the best, those are 1.7%, 1.5 km/s and 2.0 ps.", "By frequency, in steps of 20 cm⁻¹ from zero, the shares of the heat are 24, 41, 13, 8, 4 and 5%, with 5% above 120. By branch, counted from the lowest at each wavevector, the first 6 carry 21, 16, 15, 13, 8 and 3%, and the other 42 together 25%.", "These are the 8 modes with the largest shares of the heat on this mesh of 540 wavevectors, each with its number of equivalent wavevectors, its frequency, speed and lifetime, and their joint share: branch 3 at q = (1/9, 0, 0), ×2, 30 cm⁻¹, 4.3 km/s, 7.2 ps, 3.0%; branch 3 at q = (0, 1/5, 0), ×2, 13 cm⁻¹, 2.6 km/s, 27 ps, 3.0%; branch 4 at q = (1/9, 1/5, 0), ×4, 33 cm⁻¹, 4.0 km/s, 4.3 ps, 2.3%; branch 4 at q = (1/9, 1/5, 1/3), ×8, 34 cm⁻¹, 3.5 km/s, 3.3 ps, 2.3%; branch 3 at q = (0, 1/5, 1/3), ×4, 17 cm⁻¹, 2.3 km/s, 11 ps, 1.6%; branch 3 at q = (0, 0, 1/3), ×2, 13 cm⁻¹, 2.8 km/s, 14 ps, 1.6%; branch 2 at q = (0, 0, 1/3), ×2, 6 cm⁻¹, 1.1 km/s, 75 ps, 1.4%; branch 1 at q = (0, 1/5, 0), ×2, 6 cm⁻¹, 1.3 km/s, 50 ps, 1.3%. The modes nearest Γ also stand for the longer waves that the mesh misses, so their shares, and those of the lowest frequencies, depend on the mesh. The four-phonon rates are sampled at random, so the lifetime and share of a mode that is scattered mostly that way can be far off.", "It would be 33% higher without four-phonon scattering, the same with one isotope of each element, and 1% higher by relaxation times. Tunnelling between modes gives 32% of it, or 0.16 W/(m K), which is left out of the shares of the heat above. Our own correction for the longest sound waves, which phono3py's mesh samples poorly, gives 7% of the conductivity. In grains of 100 nm, whose walls scatter every phonon, it is 0.48 W/(m K), or 94% as much. That includes 0.16 W/(m K) of tunnelling, which was calculated again with the walls' scattering added to the modes' widths. Of the heat in those grains, tunnelling aside, half is carried below 36 cm⁻¹ and nine tenths below 101, and the lowest three branches carry 48%. With tunnelling, the conductivity within such a grain is 0.83 W/(m K) along a, 0.33 along b and 0.27 along c. Tunnelling isn't calculated again for the mean values without four-phonon scattering and with one isotope of each element, but is held at 0.16 W/(m K).", "By the fitted force constants, the lowest optical mode at Γ is 24 cm⁻¹, moving the atoms mostly along a, with 32% of its kinetic energy on Rb, 32% on Ta, 23% on S and 12% on Cu; and the lowest mode of the waves that double the cell, at the zone-boundary point q = (0, 0, 1), is 12 cm⁻¹, with 34% of its kinetic energy on Ta, 29% on Rb, 24% on S and 12% on Cu. Under 40 cm⁻¹ the fit can be off by tens of cm⁻¹, and can hide a weak instability. A mode can be low because its atoms are heavy, so these shares needn't show which atom is held most loosely.", "At 600 K its phonons are strongly damped. Heat then also shifts their frequencies, which is left out, and can change the value by a third or more.", "A separate calculation of its harmonic spectrum, by frozen waves, found no imaginary mode at its own wavevectors."]}, "run_times": {"this_property": ["Drawing of randomly displaced supercells: 1 s on 4 vCPUs (AMD EPYC).", "r²SCAN+rVV10 single point, 90 runs: from 10 s (64 atoms, 6 k-points) to 42 s (80 atoms, 2×2×2 k-mesh) on 16 vCPUs (AMD EPYC), summing to 31 min.", "r²SCAN DFPT permittivity and Born charges with their ground state (16 atoms, 40 k-points, further k-points of its own for the field's response): 22 s on 16 vCPUs (AMD EPYC).", "phono3py and FourPhonon, phonon Boltzmann transport with three-phonon scattering and randomly sampled four-phonon processes, after a fit of force constants to given forces (16 atoms, 540 three-phonon q-points): 4.7 min on 16 vCPUs (AMD EPYC).", "Together these used 9.5 vCPU-hours."]}}